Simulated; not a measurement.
{"formula": "Y2Te2S", "space_group": "Ibam", "property": "electronic permittivity and Born charges", "method": {"name": "HSE06 perturbation theory, with the ions held, on the structure from r²SCAN+rVV10", "program": "dft", "known_error": "In our tests of HSE06 on 19 crystals without moments, the electronic permittivity was typically 2% from the measured one, and at worst 35% too low."}, "notes": ["The indices and the reflectance, at normal incidence, hold well below the gap and above the vibrations, and the polarisability is by Clausius and Mossotti's relation. A single permittivity is a mean over directions, and the single index and the reflectance follow from the mean electronic permittivity. The principal indices are listed lowest first, and the birefringence is their spread.", "Tensors have x along a and y in the plane of a and b, and a Born tensor is that of the atom at its site's listed position, with a row for each direction of the field.", "The structure's stability wasn't tested in HSE06.", "The values leave out spin–orbit coupling."], "caution": "Some of these results are doubtful; see the notes after them.", "structure": {"cell": {"a": 7.928, "b": 11.557, "c": 6.384}, "sites": [["Y", "8j", 0.2335, 0.1002, 0], ["Te", "8j", 0.1274, 0.3524, 0], ["S", "4a", 0, 0, 0.25]], "relaxed_in": "r²SCAN+rVV10", "starting_structure": "a calculated one from the Alexandria database"}, "values": {"electronic_permittivity": 7.98, "refractive_index": 2.83, "principal_refractive_indices": [2.749, 2.858, 2.867], "birefringence": 0.119, "reflectance_below_the_gap": 0.228, "electronic_polarisability_Å3_per_formula_unit": 24.4, "electronic_permittivity_tensor": [[7.55, 0, 0], [0, 8.17, 0], [0, 0, 8.22]], "born_charges_e": [{"site": "Y", "mean": 3.85, "tensor": [[3.73, 0.38, 0], [0.04, 4.28, 0], [0, 0, 3.55]]}, {"site": "Te", "mean": -2.48, "tensor": [[-1.9, 0.08, 0], [0.3, -3.27, 0], [0, 0, -2.27]]}, {"site": "S", "mean": -2.74, "tensor": [[-3.65, 0, 0], [0, -2.01, 0], [0, 0, -2.55]]}]}, "ground_state": {"method": "r²SCAN+rVV10", "program": "dft", "energy_above_hull_meV_per_atom": 60, "magnetic_order": "none"}, "notes_on_the_results": {"notes": ["Where the gap without exact exchange is narrow or closed, as it is here, HSE06's electronic permittivity can be far off.", "The remaining notes are on the crystal's structure and ground state.", "In r²SCAN+rVV10, a gap as narrow as this crystal's is often half the real one, or less."]}, "run_times": {"this_property": ["HSE06 single point (10 atoms, 32 k-points): 12 s on 16 vCPUs (Intel Xeon).", "HSE06 DFPT permittivity and Born charges with their ground state (10 atoms, 32 k-points, 192-point k-mesh for the field's response in a reduced basis, 480-point k-mesh for the sum of the electric susceptibility, 2×2×2 k-mesh for the exact exchange in that response): 28 min on 32 vCPUs (Intel Xeon).", "Together these used 15 vCPU-hours."]}}